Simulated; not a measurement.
{"formula": "Sc8Ag2Sn", "space_group": "C2/m", "property": "orbital make-up of the electronic states", "method": {"name": "r²SCAN, with Löwdin's projections of the states", "program": "our DFT code", "known_error": "In our tests on 61 crystals, our DFT code and VASP agreed within 0.05 eV on a centre and 1 point on a share nine times in ten, but another choice of orbitals often changes a share by 10 to 60% of itself, and typically moves a centre by 0.1 eV, or by 0.3 for an early metal's d and 0.7 for a metal's p."}, "notes": ["Our DFT code projects the states on free atoms' orbitals, made orthogonal by Löwdin's method, and our own script averages over energy, so counts and shares are approximate.", "A shell's centre is the mean energy of the middle 80% of its filled states, over all its element's atoms, and its marks are the means around their 10% and 90% points. Its count includes its share of the bonds, so a formally empty shell has one too.", "Energies are from the Fermi level, and states are counted down to −12 eV, or −17 for Sc 3d, Sn 5s and Sn 5p. A shell may have gaps between its marks, so its centre is a mean and needn't be a level. Weight in a distant band can pull a mark far out, and the centre too.", "Densities of states are of both spins, and are converged to about 5%, except beside narrow peaks and in dips. Those at the Fermi level are averaged over about 0.1 eV, so beside a steep edge they take in its tail.", "The rest of the states lies in shells that aren't named, such as most elements' outer s, or in no orbital, as between the atoms. Most metals' empty p shells aren't projected on, so their neighbours' counts and shares take in part of that weight.", "The d shell of Sc is wide enough to take in part of the neighbours' states, so its weight in the filled states and at the Fermi level can be too high.", "These states are calculated without spin–orbit coupling, which would split Sn 5p."], "caution": "The crystal's structure or ground state is in some doubt; see the notes after the results.", "structure": {"cell": {"a": 15.566, "b": 4.714, "c": 7.563, "beta": 116.47}, "sites": [["Sc", "4i", 0.0996, 0, 0.464], ["Sc", "4i", 0.185, 0, 0.9581], ["Sc", "4i", 0.3397, 0, 0.7724], ["Sc", "4i", 0.4479, 0, 0.2636], ["Ag", "4i", 0.2977, 0, 0.3649], ["Sn", "2a", 0, 0, 0]], "relaxed_in": "r²SCAN", "starting_structure": "a calculated one from the Alexandria database"}, "values": {"filled_shells": {"Sc 3d": {"electrons_per_atom": 1.9, "centre_eV": -1.07, "lower_mark_eV": -3.7, "upper_mark_eV": -0.2}, "Ag 4d": {"electrons_per_atom": 9.7, "centre_eV": -5.4, "lower_mark_eV": -5.6, "upper_mark_eV": -5.2}, "Sn 5s": {"electrons_per_atom": 1.5, "centre_eV": -7.71, "lower_mark_eV": -8.1, "upper_mark_eV": -5.1}, "Sn 5p": {"electrons_per_atom": 3.5, "centre_eV": -2.43, "lower_mark_eV": -3.8, "upper_mark_eV": -1.0}}, "states_at_the_fermi_level_per_eV_per_atom": 0.62, "mean_states_per_eV_per_atom_in_ranges_from_the_fermi_level": {"−1.5 to 0 eV": 0.89, "−0.3 to 0 eV": 1.06, "0 to 0.3 eV": 0.69, "0 to 1.5 eV": 1.15}, "shares_at_the_fermi_level_percent": {"Sc 3d": 81, "Sn 5p": 2, "Ag 4d": 1, "the rest": 15}, "states_at_the_fermi_level_per_eV_per_atom_of_its_element": {"Sc 3d": 0.69, "Ag 4d": 0.046, "Sn 5s": 0.011, "Sn 5p": 0.15}}, "ground_state": {"method": "r²SCAN", "program": "our DFT code", "energy_above_hull_meV_per_atom": 53, "magnetic_order": "antiferromagnetic"}, "notes_on_the_results": {"notes": ["Within 1.5 eV of the Fermi level the density of states, per eV and atom and averaged over about 0.1 eV, is highest (1.45) at +1.10 eV. Within 1.5 eV of the Fermi level it is lowest (0.52) at the lower end of that range.", "The remaining notes are on the crystal's structure and ground state.", "DFT often gives a metal weak moments that the real one lacks, so this one's may not be real."]}, "run_times": {"this_property": ["Our DFT code, r²SCAN single point with density of states (22 atoms, 120 k-points, 800-point k-mesh for the density of states, spin-polarised): 6.1 min on 16 vCPUs (AMD EPYC)."]}}